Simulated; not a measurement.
{"formula": "Hg2NbF6", "space_group": "P-31m", "property": "electric field gradients and quadrupole couplings", "method": {"name": "r²SCAN+rVV10", "program": "dft", "known_error": "These runs use's own PAW data, which differ from the ground state's."}, "notes": ["The gradients are for atoms at rest. Vzz is the tensor's principal value of largest size. A coupling is the size of eQVzz/h, for the isotope's tabulated quadrupole moment Q (Stone, IAEA, INDC(NDS)-0833, 2021).", "Spin–orbit coupling is left out, which can move the gradients at and beside Hg. In our tests it moved some heavy elements' by next to nothing, and Bi's in Bi₂Se₃ by over half.", "We haven't compared a gradient at Hg with measurement, so the known error doesn't cover it."], "caution": "Some of these results are doubtful; see the notes after them.", "structure": {"cell": {"a": 4.903, "c": 6.964}, "sites": [["Hg", "2c", "1/3", "2/3", 0], ["Nb", "1b", 0, 0, 0.5], ["F", "6k", 0.313, 0, 0.3379]], "relaxed_in": "r²SCAN+rVV10", "starting_structure": "a calculated one from the Alexandria database"}, "values": {"sites": {"Hg": {"Vzz_1e21_V_per_m2": 2.98, "asymmetry": 0.0, "Vzz_axis": "along c", "isotope": "201Hg", "quadrupole_coupling_size_MHz": 27.8, "highest_NQR_line_MHz": 13.9}, "Nb": {"Vzz_1e21_V_per_m2": -3.19, "asymmetry": 0.0, "isotope": "93Nb", "quadrupole_coupling_size_MHz": 24.7, "highest_NQR_line_MHz": 4.11}, "F": {"Vzz_1e21_V_per_m2": 3.71, "asymmetry": 0.05}}}, "ground_state": {"method": "r²SCAN+rVV10", "program": "dft", "energy_above_hull_meV_per_atom": 25, "magnetic_order": "none"}, "notes_on_the_results": {"notes": ["At Nb and F, a coarser mesh of k-points may change the gradient by up to a quarter, or by 0.04 × 10²¹ V/m² where it is small.", "The remaining notes are on the crystal's structure and ground state.", "The crystal lies 25 meV per atom above another structure of this formula, one from our own calculations in space group C2/m."]}, "run_times": {"this_property": ["r²SCAN+rVV10 single point with electric field gradients (9 atoms, 3,072 k-points): 27 s on 4 vCPUs (Intel Xeon).", "r²SCAN+rVV10 single point with electric field gradients on a coarser k-mesh as a check (9 atoms, 1,296 k-points): 58 s on 4 vCPUs (Intel Xeon).", "Together these used 5.7 vCPU-minutes."]}}